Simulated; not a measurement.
{"formula": "MgTi2Ir2", "space_group": "P4/mbm", "property": "relaxed structure and formation energy", "method": {"name": "r²SCAN", "program": "dft", "known_error": "On alloys and other crystals with few anions or none in our tests, it missed measured formation enthalpies by 0.05 eV per atom and volumes by 1.5% on average. Its competing phases and elements may have used any of our builds. Put on one zero, their energies agreed within 0.13 meV per atom in nine of ten, but about one magnetic run in fifty ended in another state."}, "notes": ["A learned potential took the relaxation's first steps, and DFT finished it. No distortion of lower symmetry was looked for, except any that an order of spins or orbitals brings, so the crystal may be unstable against one.", "The values with spin–orbit coupling rest on a further run, with no atom moved. All the others leave it out.", "The hull is built from a list of measured and predicted phases of these elements, in the same method. Most of those were relaxed by a learned potential and then loosely by DFT, which in a few left the potential's cell as it was.", "In our tests the cohesive energies of 22 transition metals missed by 0.4 eV per atom on average, and a compound carries its elements' errors in proportion.", "The states at the Fermi level are averaged over about 0.1 eV.", "The formation energy is relative to hcp Mg, ω-Ti (lower in r²SCAN than its usual form) and fcc Ir.", "Our list of phases has no other structure of this formula, so none was compared."], "values": {"formation_energy_eV_per_atom": -0.741, "energy_above_hull_meV_per_atom": 32, "cohesive_energy_eV_per_atom": 5.81, "band_gap_eV": 0.0, "states_at_fermi_level_per_eV_per_atom": 0.61, "unenhanced_sommerfeld_coefficient_mJ_per_K2_per_mol_of_atoms": 1.43, "density_g_per_cm3": 10.25, "volume_Å3_per_atom": 16.35, "magnetic_order": "none", "formation_energy_with_spin_orbit_eV_per_atom": -0.737, "band_gap_with_spin_orbit_eV": 0.0, "states_at_fermi_level_with_spin_orbit_per_eV_per_atom": 0.63, "dimensions_of_bonding": 3, "is_polar": false, "nearest_neighbours_Å": {"Ti–Ir": 2.61, "Mg–Ir": 2.87}, "neighbours": {"Mg": "4 Ir at 2.87 Å, 2 Mg at 2.94 Å and 8 Ti at 3.19 Å", "Ti": "6 Ir (2 at 2.61 and 4 at 2.65 Å), 3 Ti (2 at 2.94 and 1 at 3.23 Å) and 4 Mg at 3.19 Å", "Ir": "6 Ti (2 at 2.61 and 4 at 2.65 Å), 2 Mg at 2.87 Å and 3 Ir (2 at 2.94 and 1 at 3.00 Å)"}, "lowest_mixture_of_other_formulas": [{"formula": "TiIr", "space_group": "Cmmm", "share_of_atoms": 0.4, "formation_energy_eV_per_atom": -0.957, "structure_is_from": "OQMD"}, {"formula": "Mg3TiIr2", "space_group": "Fd-3m", "share_of_atoms": 0.4, "formation_energy_eV_per_atom": -0.586, "structure_is_by_analogy": true}, {"formula": "Ti2Ir", "space_group": "I4/mmm", "share_of_atoms": 0.2, "formation_energy_eV_per_atom": -0.781, "structure_is_by_analogy": true}], "energy_above_that_mixture_meV_per_atom": 32}, "structure": {"cell": {"a": 7.458, "c": 2.939}, "sites": [["Mg", "2a", 0, 0, 0], ["Ti", "4h", 0.1532, 0.6532, 0.5], ["Ir", "4g", 0.3579, 0.8579, 0]], "relaxed_in": "r²SCAN", "before_relaxation": {"source": "a calculated one from the Alexandria database", "space_group": "P4/mbm", "cell": {"a": 7.497, "c": 2.953}, "sites": [["Mg", "2a", 0, 0, 0], ["Ti", "4h", 0.1541, 0.6541, 0.5], ["Ir", "4g", 0.3586, 0.8586, 0]]}}, "notes_on_the_results": {"notes": ["No lower state came from starting with parallel or opposed spins."]}, "run_times": {"relaxation_and_ground_state": ["The learned potential PET-MAD, first guess at the structure, which DFT may not use (10 atoms): 8 s on 4 vCPUs (AMD EPYC).", "r²SCAN single point, 10 runs: from 8 s (10 atoms, 192 k-points, light settings) to 44 s (20 atoms, 96 k-points, spin-polarised, light settings) on 4 vCPUs (AMD EPYC), summing to 3.5 min.", "r²SCAN single point (20 atoms, 96 k-points, spin-polarised, light settings): 15 s on 16 vCPUs (AMD EPYC).", "r²SCAN relaxation (10 atoms, 224 k-points, 4 steps): 20 s on 4 vCPUs (AMD EPYC).", "r²SCAN single point with band energies (10 atoms, 288 k-points, bands at 158 k-points): 10 s on 16 vCPUs (AMD EPYC).", "r²SCAN single point with density of states (10 atoms, 108 k-points, 864-point k-mesh for the density of states): 15 s on 4 vCPUs (AMD EPYC).", "r²SCAN+SOC single point with density of states (10 atoms, 108 k-points, 864-point k-mesh for the density of states): 17 s on 16 vCPUs (AMD EPYC).", "Together these used 28 vCPU-minutes."]}}